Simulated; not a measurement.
{"formula": "KSr2NpCl8", "space_group": "Pmmm", "property": "effective masses", "method": {"name": "r²SCAN+rVV10 without spin–orbit coupling or phonons, as the bare bands' conductivity masses, averaged over each edge's carriers at 300 K", "program": "The DFT code and BoltzTraP2 26.3.1"}, "notes": ["A carrier's mass is the harmonic mean over directions.", "The distance to the next band is the least at one k-point, among the states within 0.1 eV of the edge.", "A density-of-states mass is that of one band with both spins which would hold as many carriers.", "The moments are held in their order, which a real crystal may have lost at 300 K. Another order, even of nearly the same energy, can halve or double a heavy mass.", "Values are capped at 50 mₑ. A heavier mass is only rough, and the interpolation's noise can make it far too light.", "In reality an actinide's 5f bands are much changed by spin–orbit coupling and by correlation, which are left out, so the figures for any edge that is made of them are only a rough guide.", "Coordinates of k are in the reciprocal axes of the conventional cell.", "The remaining notes are on the crystal's structure and ground state.", "A partly filled 5f shell has several states in r²SCAN, and a calculation can end in one that is up to 0.1 eV per atom above the lowest, with another gap and another ranking of the magnetic orders.", "The ground state's moments on neptunium are the spins alone, without the orbital moments that spin–orbit coupling brings. The real moments on neptunium, and their order, may be quite different, or they may vanish.", "r²SCAN puts the filled 5f levels of neptunium too high and the empty ones too low, so the real gap may be much wider than r²SCAN's, as it was by 1.5 to 2 eV in our tests of three dioxides.", "With spin–orbit coupling a gap in r²SCAN+rVV10 is usually too narrow, so it needn't be nearer the real one than the gap without.", "r²SCAN+rVV10 can choose the wrong magnetic order, or give one to a crystal that really has none."], "caution": "Some of these results are doubtful; see the notes after them.", "structure": {"cell": {"a": 4.969, "b": 6.981, "c": 9.704}, "sites": [["K", "1a", 0, 0, 0], ["Sr", "2t", 0.5, 0.5, 0.2399], ["Np", "1c", 0, 0, 0.5], ["Cl", "2o", 0.5, 0.2576, 0], ["Cl", "2p", 0.5, 0.2313, 0.5], ["Cl", "4u", 0, 0.254, 0.2737]], "relaxed_in": "r²SCAN+rVV10", "starting_structure": "a calculated one from the Alexandria database"}, "values": {"electron_mass_mₑ": 24, "electron_masses_by_direction_mₑ": {"along a": 9.1, "along b": "over 50", "along c": "over 50"}, "electron_density_of_states_mass_mₑ": 8.3, "effective_density_of_conduction_states_at_300_K_per_cm3": 6.1e+20, "conduction_bottom_at": "zone-boundary point k = (0.5, 0, 0.5)", "distance_to_the_next_conduction_band_of_its_spin_eV": 0.01, "distance_to_the_conduction_bottom_of_the_other_spin_eV": 0.8, "hole_mass_mₑ": 11, "hole_masses_by_direction_mₑ": {"along b": 3.6, "along a": "over 50", "along c": "over 50"}, "hole_density_of_states_mass_mₑ": 7.7, "effective_density_of_valence_states_at_300_K_per_cm3": 5.4e+20, "valence_top_at": "Γ", "distance_to_the_next_valence_band_of_its_spin_eV": 0.09, "distance_to_the_valence_top_of_the_other_spin_eV": 1.55}, "ground_state": {"method": "r²SCAN+rVV10", "program": "dft", "energy_above_hull_meV_per_atom": 45, "magnetic_order": "ferromagnetic", "kind_of_order_is_decided_in_this_method": false}, "notes_on_the_results": {"notes": ["Electrons, whose edge lies at the zone-boundary point k = (0.5, 0, 0.5): 9.10 mₑ along a, 61 along b and 4900 along c, with a harmonic mean of 23.7. Their density-of-states mass, that of one band with both spins which would hold as many carriers as all their valleys do, is 8.35 mₑ. At the edge's own wavevector, the next band of its spin lies 0.13 eV higher. Among the states within 0.1 eV of the edge, that vertical distance falls to about 0.01 eV. The other spin's edge lies about 0.80 eV higher.", "Holes, whose edge lies at Γ: 3.57 mₑ along b, 170 along a and 11000 along c, with a harmonic mean of 10.5. Their density-of-states mass, that of one band with both spins which would hold as many carriers as all their valleys do, is 7.75 mₑ. At the edge's own wavevector, the next band of its spin lies 0.19 eV lower. Among the states within 0.1 eV of the edge, that vertical distance falls to about 0.09 eV. The other spin's edge lies about 1.55 eV lower.", "The gap of these bands, 1.88 eV, is well under HSE06's, 3.81, so their edges may be other states than the real ones, or have other shapes.", "The remaining notes are on the crystal's structure and ground state.", "The crystal's relaxation began in space group P2/m with 12 atoms in the primitive cell, and ended within 0.03 Å of the higher symmetry of space group Pmmm.", "The magnetic order is undecided, since the lowest states are too close to rank with confidence.", "The gap depends on the order: in r²SCAN+rVV10 and on the same k-points, another state, with opposed spins and no net moment, has a gap that is 0.07 eV wider."], "on_the_method": {"known_error": "We have no test on magnets or on bands as narrow as its electrons' and holes', whose masses depend strongly on the functional, and whose real carriers often hop as small polarons."}}, "run_times": {"this_property": ["r²SCAN+rVV10 single point with band energies, 4 runs (12 atoms, 120 k-points, spin-polarised): from 46 s (bands at 52 k-points) to 1.8 min (bands at 320 k-points) on 16 vCPUs (Intel Xeon), summing to 6.2 min.", "BoltzTraP2, band interpolation and Boltzmann transport (12 atoms, 7 bands, 274 irreducible k-points): 3 s on 4 vCPUs (AMD EPYC).", "Together these used 99 vCPU-minutes."]}}